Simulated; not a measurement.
{"formula": "Rb5UO5", "space_group": "C2/m", "property": "plasma frequency and Fermi velocity", "method": {"name": "r²SCAN+U (U = 1 eV on uranium)", "program": "The DFT code and BoltzTraP2 26.3.1", "known_error": "In our tests on 28 metals, its plasma frequencies missed the measured ones by 13% in the median and were mostly too high, most of all in the magnets Fe and FeSn, at 1.7 and 2.6 times the measured."}, "notes": ["BoltzTraP2 interpolated the bands from 1472 irreducible k-points. The sums over the Fermi surface are at 300 K, without spin–orbit coupling. The plasma frequency is Drude's, unscreened. All electrons are taken to have one mean free path λ, which isn't calculated. Correlations that make electrons heavier are left out.", "In reality an actinide's 5f bands are much changed by spin–orbit coupling and by correlation, which are left out, so these figures are only a rough guide wherever those bands reach the Fermi level."], "caution": "Some of these results are doubtful; see the notes after them.", "values": {"plasma_frequency_eV": 1.44, "rms_fermi_velocity_1e5_m_per_s": 4.35, "resistivity_times_mean_free_path_1e-16_ohm_m2": 106, "lowest_plasma_frequency_eV": 0.06, "highest_plasma_frequency_eV": 2.08, "resistivity_times_mean_free_path_along_best_axis_1e-16_ohm_m2": 53.0, "resistivity_times_mean_free_path_along_worst_axis_1e-16_ohm_m2": null}, "structure": {"cell": {"a": 14.608, "b": 4.456, "c": 9.734, "beta": 102.95}, "sites": [["Rb", "2a", 0, 0, 0], ["Rb", "4i", 0.3447, 0, 0.6354], ["Rb", "4i", 0.365, 0, 0.2465], ["U", "2c", 0, 0, 0.5], ["O", "2d", 0, 0.5, 0.5], ["O", "4i", 0.007, 0, 0.291], ["O", "4i", 0.1425, 0, 0.5598]], "relaxed_in": "r²SCAN+U (U = 1 eV on uranium)", "starting_structure": "a calculated one from the Alexandria database"}, "ground_state": {"method": "r²SCAN+U", "program": "dft", "energy_above_hull_meV_per_atom": 21, "magnetic_order": "none"}, "notes_on_the_results": {"notes": ["The plasma frequency is 2.08 eV along b, 1.37 along a and 0.06 normal to the ab plane, with a root mean square of 1.44. On their own k-mesh, these sums have 0.12 states per eV and atom at the Fermi level.", "The resistivity times λ is 53.0 × 10⁻¹⁶ Ω m² along b, 106 along a and 58000 normal to the ab plane, with a harmonic mean of 106. A product of over 999 isn't given as a value, since it is only rough, and the k-mesh's noise can make it far too low.", "A plasma frequency under 0.2 eV may be mostly the k-mesh's noise.", "The remaining notes are on the crystal's structure and ground state.", "The ground state's Fermi level lies about 0.9 eV above a gap of about 1.0 eV, with 1 electron between them for every 11 atoms.", "The crystal comes out as a metal with its U, which suits insulators: a U favours moments, and an order of charges or orbitals that would open a gap can be missed."]}, "run_times": {"this_property": ["r²SCAN+U single point with band energies, 7 runs (11 atoms, 375 k-points): from 12 s (bands at 69 k-points) to 71 s (bands at 514 k-points) on 16 vCPUs, summing to 3.9 min.", "BoltzTraP2, band interpolation and Boltzmann transport, 4 runs (11 atoms, 2 bands): from 2 s (69 irreducible k-points) to 8 s (1,472 irreducible k-points) on 4 vCPUs (AMD EPYC), summing to 15 s.", "Together these used 64 vCPU-minutes."]}}